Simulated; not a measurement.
{"series": "on bare anatase TiO₂(101): AlL₃ dissociates at its bond to L", "what_changes": "the ligand L", "about": "These values are gathered from the members' own records, and the series may have further members that aren't given here. A pair of members is compared in the methods that have both. The methods disagree on it if two put it in opposite orders, each by more than any stated margin, and it's otherwise too close to tell if one is within that margin. Signs are counted likewise. A percentage is null where the mean size is within the margin. Agreement between methods doesn't show that they're right.", "quantities": [{"quantity": "the barrier from the lowest earlier minimum on the surface to the saddle, in eV", "methods_and_checks": ["Plane-wave PAW DFT on slabs in VASP 6.6.1, with no zero-point terms. A learned potential proposed the structures, r²SCAN+rVV10 converged them, and any other method is a single point on those. This sort of step missed our check against measurements. Against 2 measured activation energies of water's and methanol's sticking on Si(001), with zero-point terms added, r²SCAN+rVV10 was off by 0.45 eV on average (123% of their mean size), and too low in each. On the same structures the error was 0.27 eV (74%) in HSE06-D3(BJ), 0.33 eV (92%) in rev-vdW-DF2, 0.15 eV (40%) in RPBE. An apparent activation energy of sticking is only a rough measure of the saddle's energy from the gas. No precursor was checked. These checks, and any counts of repeated searches, are from calculations in our DFT code, another code. On our DFT code's structures for 81 cases, VASP's barriers and energies differed from that code's by a mean 0.016 eV in r²SCAN+rVV10 (1.4% of their mean size), by 0.009 eV or less in HSE06-D3(BJ) and RPBE (under 1%), and by 0.031 eV in rev-vdW-DF2 (3%). In the 38 quickest of 64 cases that were repeated whole, r²SCAN+rVV10's values differed by a median 0.013 eV (1%). But three of those searches ended with another path or site, and had values up to fourfold, or 1.5 eV, apart. RPBE has no dispersion term, so can put a state that dispersion binds, as it does a large adsorbed molecule, far too high. The methods' agreement is therefore also counted without it."], "members": [{"member": "Cl (monomer)", "r²SCAN+rVV10": 0.98, "HSE06-D3(BJ)": 0.95, "rev-vdW-DF2": 0.94, "RPBE": 0.89}, {"member": "Me (monomer)", "r²SCAN+rVV10": 0.36, "HSE06-D3(BJ)": 0.28, "rev-vdW-DF2": 0.34, "RPBE": 0.41}], "agreement": {"margin": 0.03, "all methods but RPBE": {"on_each_member's_sign": {"agree": 2, "disagree": 0}, "on_each_pair's_order": {"agree": 1, "disagree": 0}}, "all methods": {"on_each_member's_sign": {"agree": 2, "disagree": 0}, "on_each_pair's_order": {"agree": 1, "disagree": 0}}, "HSE06-D3(BJ) against r²SCAN+rVV10": {"on_each_member's_sign": {"agree": 2, "disagree": 0}, "on_each_pair's_order": {"agree": 1, "disagree": 0}, "mean_difference": -0.055, "mean_absolute_difference_as_percent_of_the_mean_size": 8.2, "mean_absolute_difference_in_changes_between_members_as_percent_of_their_mean_size": 8.1}, "rev-vdW-DF2 against r²SCAN+rVV10": {"on_each_member's_sign": {"agree": 2, "disagree": 0}, "on_each_pair's_order": {"agree": 1, "disagree": 0}, "mean_difference": -0.03, "mean_absolute_difference_as_percent_of_the_mean_size": 4.5, "mean_absolute_difference_in_changes_between_members_as_percent_of_their_mean_size": 3.2}, "RPBE against r²SCAN+rVV10": {"on_each_member's_sign": {"agree": 2, "disagree": 0}, "on_each_pair's_order": {"agree": 1, "disagree": 0}, "mean_difference": -0.02, "mean_absolute_difference_as_percent_of_the_mean_size": 10.4, "mean_absolute_difference_in_changes_between_members_as_percent_of_their_mean_size": 22.6}}}, {"quantity": "the largest rise on the whole way from the reactants to the products, any desorption included, in eV", "methods_and_checks": ["Plane-wave PAW DFT on slabs in VASP 6.6.1, with no zero-point terms. A learned potential proposed the structures, r²SCAN+rVV10 converged them, and any other method is a single point on those. This sort of step missed our check against measurements. Against 2 measured activation energies of water's and methanol's sticking on Si(001), with zero-point terms added, r²SCAN+rVV10 was off by 0.45 eV on average (123% of their mean size), and too low in each. On the same structures the error was 0.27 eV (74%) in HSE06-D3(BJ), 0.33 eV (92%) in rev-vdW-DF2, 0.15 eV (40%) in RPBE. An apparent activation energy of sticking is only a rough measure of the saddle's energy from the gas. No precursor was checked. These checks, and any counts of repeated searches, are from calculations in our DFT code, another code. On our DFT code's structures for 81 cases, VASP's barriers and energies differed from that code's by a mean 0.016 eV in r²SCAN+rVV10 (1.4% of their mean size), by 0.009 eV or less in HSE06-D3(BJ) and RPBE (under 1%), and by 0.031 eV in rev-vdW-DF2 (3%). In the 38 quickest of 64 cases that were repeated whole, r²SCAN+rVV10's values differed by a median 0.013 eV (1%). But three of those searches ended with another path or site, and had values up to fourfold, or 1.5 eV, apart. RPBE has no dispersion term, so can put a state that dispersion binds, as it does a large adsorbed molecule, far too high. The methods' agreement is therefore also counted without it."], "members": [{"member": "Cl (monomer)", "r²SCAN+rVV10": 0.98, "HSE06-D3(BJ)": 0.95, "rev-vdW-DF2": 0.94, "RPBE": 0.89}, {"member": "Me (monomer)", "r²SCAN+rVV10": 0.36, "HSE06-D3(BJ)": 0.28, "rev-vdW-DF2": 0.34, "RPBE": 0.41}], "agreement": {"margin": 0.03, "all methods but RPBE": {"on_each_member's_sign": {"agree": 2, "disagree": 0}, "on_each_pair's_order": {"agree": 1, "disagree": 0}}, "all methods": {"on_each_member's_sign": {"agree": 2, "disagree": 0}, "on_each_pair's_order": {"agree": 1, "disagree": 0}}, "HSE06-D3(BJ) against r²SCAN+rVV10": {"on_each_member's_sign": {"agree": 2, "disagree": 0}, "on_each_pair's_order": {"agree": 1, "disagree": 0}, "mean_difference": -0.055, "mean_absolute_difference_as_percent_of_the_mean_size": 8.2, "mean_absolute_difference_in_changes_between_members_as_percent_of_their_mean_size": 8.1}, "rev-vdW-DF2 against r²SCAN+rVV10": {"on_each_member's_sign": {"agree": 2, "disagree": 0}, "on_each_pair's_order": {"agree": 1, "disagree": 0}, "mean_difference": -0.03, "mean_absolute_difference_as_percent_of_the_mean_size": 4.5, "mean_absolute_difference_in_changes_between_members_as_percent_of_their_mean_size": 3.2}, "RPBE against r²SCAN+rVV10": {"on_each_member's_sign": {"agree": 2, "disagree": 0}, "on_each_pair's_order": {"agree": 1, "disagree": 0}, "mean_difference": -0.02, "mean_absolute_difference_as_percent_of_the_mean_size": 10.4, "mean_absolute_difference_in_changes_between_members_as_percent_of_their_mean_size": 22.6}}}, {"quantity": "the saddle's energy from the gas, in eV", "methods_and_checks": ["Plane-wave PAW DFT on slabs in VASP 6.6.1, with no zero-point terms. A learned potential proposed the structures, r²SCAN+rVV10 converged them, and any other method is a single point on those. This sort of step missed our check against measurements. Against 2 measured activation energies of water's and methanol's sticking on Si(001), with zero-point terms added, r²SCAN+rVV10 was off by 0.45 eV on average (123% of their mean size), and too low in each. On the same structures the error was 0.27 eV (74%) in HSE06-D3(BJ), 0.33 eV (92%) in rev-vdW-DF2, 0.15 eV (40%) in RPBE. An apparent activation energy of sticking is only a rough measure of the saddle's energy from the gas. No precursor was checked. These checks, and any counts of repeated searches, are from calculations in our DFT code, another code. On our DFT code's structures for 81 cases, VASP's barriers and energies differed from that code's by a mean 0.016 eV in r²SCAN+rVV10 (1.4% of their mean size), by 0.009 eV or less in HSE06-D3(BJ) and RPBE (under 1%), and by 0.031 eV in rev-vdW-DF2 (3%). In the 38 quickest of 64 cases that were repeated whole, r²SCAN+rVV10's values differed by a median 0.013 eV (1%). But three of those searches ended with another path or site, and had values up to fourfold, or 1.5 eV, apart. RPBE has no dispersion term, so can put a state that dispersion binds, as it does a large adsorbed molecule, far too high. The methods' agreement is therefore also counted without it."], "members": [{"member": "Cl (monomer)", "r²SCAN+rVV10": -1.76, "HSE06-D3(BJ)": -1.91, "rev-vdW-DF2": -1.48, "RPBE": -0.37}, {"member": "Me (monomer)", "r²SCAN+rVV10": -1.31, "HSE06-D3(BJ)": -1.49, "rev-vdW-DF2": -1.08, "RPBE": 0.02}], "agreement": {"margin": 0.03, "all methods but RPBE": {"on_each_member's_sign": {"agree": 2, "disagree": 0}, "on_each_pair's_order": {"agree": 1, "disagree": 0}}, "all methods": {"on_each_member's_sign": {"agree": 1, "disagree": 0, "too_close_to_tell": 1}, "on_each_pair's_order": {"agree": 1, "disagree": 0}}, "HSE06-D3(BJ) against r²SCAN+rVV10": {"on_each_member's_sign": {"agree": 2, "disagree": 0}, "on_each_pair's_order": {"agree": 1, "disagree": 0}, "mean_difference": -0.165, "mean_absolute_difference_as_percent_of_the_mean_size": 10.7, "mean_absolute_difference_in_changes_between_members_as_percent_of_their_mean_size": 6.7}, "rev-vdW-DF2 against r²SCAN+rVV10": {"on_each_member's_sign": {"agree": 2, "disagree": 0}, "on_each_pair's_order": {"agree": 1, "disagree": 0}, "mean_difference": 0.255, "mean_absolute_difference_as_percent_of_the_mean_size": 16.6, "mean_absolute_difference_in_changes_between_members_as_percent_of_their_mean_size": 11.1}, "RPBE against r²SCAN+rVV10": {"on_each_member's_sign": {"agree": 1, "disagree": 0, "too_close_to_tell": 1}, "on_each_pair's_order": {"agree": 1, "disagree": 0}, "mean_difference": 1.36, "mean_absolute_difference_as_percent_of_the_mean_size": 88.6, "mean_absolute_difference_in_changes_between_members_as_percent_of_their_mean_size": 13.3}}}, {"quantity": "the adsorption energy, in eV", "methods_and_checks": ["Plane-wave PAW DFT on slabs in VASP 6.6.1, with no zero-point terms. A learned potential proposed the structures, r²SCAN+rVV10 converged them, and any other method is a single point on those. This sort of step missed our check against measurements. Against 2 measured activation energies of water's and methanol's sticking on Si(001), with zero-point terms added, r²SCAN+rVV10 was off by 0.45 eV on average (123% of their mean size), and too low in each. On the same structures the error was 0.27 eV (74%) in HSE06-D3(BJ), 0.33 eV (92%) in rev-vdW-DF2, 0.15 eV (40%) in RPBE. An apparent activation energy of sticking is only a rough measure of the saddle's energy from the gas. No precursor was checked. These checks, and any counts of repeated searches, are from calculations in our DFT code, another code. On our DFT code's structures for 81 cases, VASP's barriers and energies differed from that code's by a mean 0.016 eV in r²SCAN+rVV10 (1.4% of their mean size), by 0.009 eV or less in HSE06-D3(BJ) and RPBE (under 1%), and by 0.031 eV in rev-vdW-DF2 (3%). In the 38 quickest of 64 cases that were repeated whole, r²SCAN+rVV10's values differed by a median 0.013 eV (1%). But three of those searches ended with another path or site, and had values up to fourfold, or 1.5 eV, apart. RPBE has no dispersion term, so can put a state that dispersion binds, as it does a large adsorbed molecule, far too high. The methods' agreement is therefore also counted without it."], "members": [{"member": "Cl (monomer)", "r²SCAN+rVV10": -2.74, "HSE06-D3(BJ)": -2.86, "rev-vdW-DF2": -2.41, "RPBE": -1.26}, {"member": "Me (monomer)", "r²SCAN+rVV10": -1.67, "HSE06-D3(BJ)": -1.78, "rev-vdW-DF2": -1.42, "RPBE": -0.39}], "agreement": {"margin": 0.03, "all methods but RPBE": {"on_each_member's_sign": {"agree": 2, "disagree": 0}, "on_each_pair's_order": {"agree": 1, "disagree": 0}}, "all methods": {"on_each_member's_sign": {"agree": 2, "disagree": 0}, "on_each_pair's_order": {"agree": 1, "disagree": 0}}, "HSE06-D3(BJ) against r²SCAN+rVV10": {"on_each_member's_sign": {"agree": 2, "disagree": 0}, "on_each_pair's_order": {"agree": 1, "disagree": 0}, "mean_difference": -0.115, "mean_absolute_difference_as_percent_of_the_mean_size": 5.2, "mean_absolute_difference_in_changes_between_members_as_percent_of_their_mean_size": 0.9}, "rev-vdW-DF2 against r²SCAN+rVV10": {"on_each_member's_sign": {"agree": 2, "disagree": 0}, "on_each_pair's_order": {"agree": 1, "disagree": 0}, "mean_difference": 0.29, "mean_absolute_difference_as_percent_of_the_mean_size": 13.2, "mean_absolute_difference_in_changes_between_members_as_percent_of_their_mean_size": 7.5}, "RPBE against r²SCAN+rVV10": {"on_each_member's_sign": {"agree": 2, "disagree": 0}, "on_each_pair's_order": {"agree": 1, "disagree": 0}, "mean_difference": 1.38, "mean_absolute_difference_as_percent_of_the_mean_size": 62.6, "mean_absolute_difference_in_changes_between_members_as_percent_of_their_mean_size": 18.7}}}, {"quantity": "the reaction energy, in eV", "methods_and_checks": ["Plane-wave PAW DFT on slabs in VASP 6.6.1, with no zero-point terms. A learned potential proposed the structures, r²SCAN+rVV10 converged them, and any other method is a single point on those. This sort of step missed our check against measurements. Against 2 measured activation energies of water's and methanol's sticking on Si(001), with zero-point terms added, r²SCAN+rVV10 was off by 0.45 eV on average (123% of their mean size), and too low in each. On the same structures the error was 0.27 eV (74%) in HSE06-D3(BJ), 0.33 eV (92%) in rev-vdW-DF2, 0.15 eV (40%) in RPBE. An apparent activation energy of sticking is only a rough measure of the saddle's energy from the gas. No precursor was checked. These checks, and any counts of repeated searches, are from calculations in our DFT code, another code. On our DFT code's structures for 81 cases, VASP's barriers and energies differed from that code's by a mean 0.016 eV in r²SCAN+rVV10 (1.4% of their mean size), by 0.009 eV or less in HSE06-D3(BJ) and RPBE (under 1%), and by 0.031 eV in rev-vdW-DF2 (3%). In the 38 quickest of 64 cases that were repeated whole, r²SCAN+rVV10's values differed by a median 0.013 eV (1%). But three of those searches ended with another path or site, and had values up to fourfold, or 1.5 eV, apart. RPBE has no dispersion term, so can put a state that dispersion binds, as it does a large adsorbed molecule, far too high. The methods' agreement is therefore also counted without it."], "members": [{"member": "Cl (monomer)", "r²SCAN+rVV10": -2.81, "HSE06-D3(BJ)": -2.91, "rev-vdW-DF2": -2.44, "RPBE": -1.08}, {"member": "Me (monomer)", "note": "In RPBE another of its products lies lower.", "r²SCAN+rVV10": -2.02, "HSE06-D3(BJ)": -2.07, "rev-vdW-DF2": -1.64, "RPBE": -0.34}], "agreement": {"margin": 0.03, "all methods but RPBE": {"on_each_member's_sign": {"agree": 2, "disagree": 0}, "on_each_pair's_order": {"agree": 1, "disagree": 0}}, "all methods": {"on_each_member's_sign": {"agree": 2, "disagree": 0}, "on_each_pair's_order": {"agree": 1, "disagree": 0}}, "HSE06-D3(BJ) against r²SCAN+rVV10": {"on_each_member's_sign": {"agree": 2, "disagree": 0}, "on_each_pair's_order": {"agree": 1, "disagree": 0}, "mean_difference": -0.075, "mean_absolute_difference_as_percent_of_the_mean_size": 3.1, "mean_absolute_difference_in_changes_between_members_as_percent_of_their_mean_size": 6.3}, "rev-vdW-DF2 against r²SCAN+rVV10": {"on_each_member's_sign": {"agree": 2, "disagree": 0}, "on_each_pair's_order": {"agree": 1, "disagree": 0}, "mean_difference": 0.375, "mean_absolute_difference_as_percent_of_the_mean_size": 15.5, "mean_absolute_difference_in_changes_between_members_as_percent_of_their_mean_size": 1.3}, "RPBE against r²SCAN+rVV10": {"on_each_member's_sign": {"agree": 2, "disagree": 0}, "on_each_pair's_order": {"agree": 1, "disagree": 0}, "mean_difference": 1.71, "mean_absolute_difference_as_percent_of_the_mean_size": 70.6, "mean_absolute_difference_in_changes_between_members_as_percent_of_their_mean_size": 6.3}}}]}